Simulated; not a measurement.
{"formula": "C22H20CoN6O10", "space_group": "P-1", "property": "Bader charges", "method": {"name": "r²SCAN+rVV10, with Bader's analysis of the density", "program": "our DFT code", "known_error": "In our tests on over 100 crystals, our DFT code's and VASP's mean charges of an element differed by 0.01 e in the median, and by about 0.3 e at most, in perchlorates, where our DFT code's match a calculation with all the electrons."}, "notes": ["Sites are numbered by element in the order of the structure's list, and are given only where an element's atoms differ by 0.05 e or more.", "A Bader charge is not an oxidation state: in a salt it's usually smaller, and in an alloy it also counts how the atoms share the space.", "Our own script averages the atoms' charges, and gives any maximum of the density on a bond between two like atoms of a non-metal or metalloid to those atoms.", "The remaining notes are on the crystal's structure and ground state.", "Without a U, the gap in r²SCAN+rVV10 of a compound with moments on an open d shell can be several times too narrow.", "r²SCAN+rVV10 can choose the wrong magnetic order, or give one to a crystal that really has none."], "caution": "The crystal's structure or ground state is in some doubt; see the notes after the results.", "values": {"mean_charges_e": {"Co": 1.42, "C": 0.59, "O": -1.25, "N": -1.33, "H": 0.3}, "charges_of_unlike_sites_e": {"C1": 0.44, "C2": -0.03, "C3": 1.72, "C4": 0.44, "C5": 1.73, "C6": 0.0, "C7": -0.01, "C8": 1.1, "C9": -0.03, "C10": 0.55, "C11": 0.55, "N1": -1.29, "N2": -1.36, "N3": -1.33, "H1": 0.07, "H2": 0.65, "H3": 0.1, "H4": 0.06, "H5": 0.65, "H6": 0.15, "H7": 0.56, "H8": 0.06, "H9": 0.09, "H10": 0.64}, "mean_basin_volumes_Å3": {"Co": 9.4, "C": 8.9, "O": 16.6, "N": 13.7, "H": 4.4}}, "structure": {"cell": {"a": 4.912, "b": 6.427, "c": 18.702, "alpha": 80.95, "beta": 82.6, "gamma": 70.05}, "sites": [["Co", "1a", 0, 0, 0], ["C", "2i", 0.0532, 0.704, 0.1329], ["C", "2i", 0.0635, 0.0785, 0.4984], ["C", "2i", 0.1026, 0.4603, 0.2603], ["C", "2i", 0.1406, 0.6355, 0.2029], ["C", "2i", 0.1155, 0.373, 0.9106], ["C", "2i", 0.187, 0.1208, 0.5589], ["C", "2i", 0.2063, 0.9893, 0.6265], ["C", "2i", 0.2832, 0.9167, 0.1536], ["C", "2i", 0.298, 0.2979, 0.5506], ["C", "2i", 0.3374, 0.0365, 0.68], ["C", "2i", 0.4236, 0.3339, 0.6076], ["O", "2i", 0.0395, 0.6654, 0.7562], ["O", "2i", 0.1648, 0.2692, 0.9734], ["O", "2i", 0.198, 0.4322, 0.3192], ["O", "2i", 0.2039, 0.5333, 0.8834], ["O", "2i", 0.3802, 0.7902, 0.9522], ["N", "2i", 0.1447, 0.8798, 0.1032], ["N", "2i", 0.285, 0.7734, 0.2142], ["N", "2i", 0.4465, 0.2042, 0.6713], ["H", "2i", 0.0817, 0.1833, 0.4475], ["H", "2i", 0.109, 0.6159, 0.8073], ["H", "2i", 0.1233, 0.8509, 0.6381], ["H", "2i", 0.2869, 0.4055, 0.4994], ["H", "2i", 0.3461, 0.6689, 0.9324], ["H", "2i", 0.3867, 0.043, 0.1463], ["H", "2i", 0.3856, 0.7696, 0.2627], ["H", "2i", 0.3569, 0.9345, 0.7324], ["H", "2i", 0.5118, 0.4691, 0.6036], ["H", "2i", 0.5518, 0.7352, 0.9805]], "relaxed_in": "r²SCAN+rVV10", "starting_structure": "a measured one from the Crystallography Open Database"}, "ground_state": {"method": "r²SCAN+rVV10", "program": "our DFT code", "energy_above_hull_meV_per_atom": 177, "magnetic_order": "ferromagnetic", "kind_of_order_is_decided_in_this_method": false}, "notes_on_the_results": {"notes": ["The remaining notes are on the crystal's structure and ground state.", "Its volume ends 7% smaller than in the measured structure from which it began. The calculation leaves out thermal and zero-point expansion.", "The magnetic order is undecided, since the lowest states are too close to rank with confidence.", "The magnetic order is in doubt, since the runs that ranked the orders may have filled the orbitals differently."]}, "run_times": {"this_property": ["Our DFT code, r²SCAN+rVV10 single point with Bader charges (59 atoms, 70 k-points, spin-polarised): 3.7 min on 16 vCPUs (Intel Xeon)."]}}